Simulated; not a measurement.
{"formula": "CsNb6I11", "space_group": "P6_322", "property": "orbital make-up of the electronic states", "method": {"name": "r²SCAN+rVV10, with Löwdin's projections of the states", "program": "our DFT code", "known_error": "In our tests on 61 crystals, our DFT code and VASP agreed within 0.05 eV on a centre and 1 point on a share nine times in ten, but another choice of orbitals often changes a share by 10 to 60% of itself, and typically moves a centre by 0.1 eV, or by 0.3 for an early metal's d and 0.7 for a metal's p."}, "notes": ["Our DFT code projects the states on free atoms' orbitals, made orthogonal by Löwdin's method, and our own script averages over energy, so counts and shares are approximate.", "A shell's centre is the mean energy of the middle 80% of its filled states, over all its element's atoms, and its marks are the means around their 10% and 90% points. Its count includes its share of the bonds, so a formally empty shell has one too.", "Energies are from the valence-band top, and states are counted down to −17 eV. A shell may have gaps between its marks, so its centre is a mean and needn't be a level. Weight in a distant band can pull a mark far out, and the centre too.", "The shares of the highest filled and the lowest empty state are means over any states that are degenerate with them. Those within 0.3 eV can differ, since a flatter band nearby can outweigh that state.", "The rest of the states lies in shells that aren't named, such as most elements' outer s, or in no orbital, as between the atoms. Most metals' empty p shells aren't projected on, so their neighbours' counts and shares take in part of that weight.", "The empty d shell of Cs isn't projected on, so the other atoms' shares take in part of that weight.", "These states are calculated without spin–orbit coupling, which would split Cs 5p and I 5p.", "The remaining notes are on the crystal's structure and ground state.", "Without a U, the gap in r²SCAN+rVV10 of a compound with moments on an open d shell can be several times too narrow.", "r²SCAN+rVV10 can choose the wrong magnetic order, or give one to a crystal that really has none."], "caution": "The crystal's structure or ground state is in some doubt; see the notes after the results.", "values": {"filled_shells": {"Cs 5p": {"electrons_per_atom": 6.0, "centre_eV": -9.17, "lower_mark_eV": -9.2, "upper_mark_eV": -9.1}, "Nb 4d": {"electrons_per_atom": 4.2, "centre_eV": -1.66, "lower_mark_eV": -5.3, "upper_mark_eV": -0.2}, "I 5p": {"electrons_per_atom": 5.2, "centre_eV": -3.24, "lower_mark_eV": -4.8, "upper_mark_eV": -1.5}}, "shares_within_0.3_eV_of_the_valence_band_top_percent": {"Nb 4d": 77, "I 5p": 21, "the rest": 2}, "shares_within_0.3_eV_of_the_conduction_band_bottom_percent": {"Nb 4d": 86, "I 5p": 11, "the rest": 3}, "shares_of_the_highest_filled_state_percent": {"Nb 4d": 73, "I 5p": 25, "the rest": 2}, "shares_of_the_lowest_empty_state_percent": {"Nb 4d": 89, "I 5p": 8, "the rest": 2}}, "structure": {"cell": {"a": 11.031, "c": 11.993}, "sites": [["Cs", "2b", 0, 0, 0.25], ["Nb", "12i", 0.1912, 0.5187, 0.348], ["I", "4f", "1/3", "2/3", 0.5476], ["I", "6g", 0.715, 0, 0], ["I", "12i", 0.0221, 0.3651, 0.1589]], "relaxed_in": "r²SCAN+rVV10", "starting_structure": "a measured one from the Crystallography Open Database"}, "ground_state": {"method": "r²SCAN+rVV10", "program": "our DFT code", "energy_above_hull_meV_per_atom": 0, "magnetic_order": "antiferromagnetic"}, "notes_on_the_results": {"notes": ["The highest energy at which Cs 5p holds most of the states is −9.15 eV, and the next band begins 3.70 eV above that.", "The remaining notes are on the crystal's structure and ground state.", "In its magnetic order, a distortion strains the crystal by up to 0.3% and shifts atoms by up to 0.04 Å, which is averaged out in the structure that is given."]}, "run_times": {"this_property": ["Our DFT code, r²SCAN+rVV10 single point with density of states (36 atoms, 3×3×3 k-mesh, 180-point k-mesh for the density of states, spin-polarised): 37 min on 16 vCPUs (Intel Xeon)."]}}